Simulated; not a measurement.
{"formula": "HfCuAl", "space_group": "Imm2", "property": "optical response and colour of a metal", "method": {"name": "r²SCAN", "program": "dft", "known_error": "In our tests on 21 metals, its reflectance near 633 nm missed the measured one by 4 percentage points in the median, but by 19 to 28 in copper, TiN and AuAl₂, and in an earlier test by 38 in VN."}, "notes": ["The spectrum is that of independent particles, without local fields or spin–orbit coupling. The free electrons' damping isn't calculated, but taken as 0.1 eV. The transitions between bands are smeared by 0.1 eV, and their lifetimes, which would smooth peaks and dips, are left out.", "A reflectance is a flat surface's at normal incidence, and the colour is that of its mirror reflection in daylight. They and ε are means over polarisations. The film is free-standing and has that mean ε, and the sunlight is AM1.5G. The sphere is far smaller than the wavelength, and a value for a range is a mean over photon energy.", "r²SCAN puts the filled d bands of Cu too high, so any transitions from them begin too low, in a true metal by some tenths of an eV.", "The lowest plasmon is taken as the first energy at which ε₁ rises through zero with an ε₂ under 2, or under 5 if that zero is sharp. The strongest peak of energy loss can lie far higher. Over 8 eV ε₁ often grazes zero, so the plasmon can be many eV wide, and another zero could have counted. Its energy hasn't been tested against measurement."], "structure": {"cell": {"a": 4.208, "b": 6.333, "c": 7.32}, "sites": [["Hf", "2a", 0, 0, 0], ["Hf", "2b", 0, 0.5, 0.0356], ["Cu", "4d", 0, 0.2175, 0.3503], ["Al", "4d", 0, 0.2663, 0.6829]], "relaxed_in": "r²SCAN", "starting_structure": "a calculated one from the Alexandria database"}, "values": {"unscreened_plasma_energy_of_free_electrons_eV": 4.12, "least_unscreened_plasma_energy_over_polarisations_eV": 3.31, "polarisation_of_plasmon_and_onset": "along b", "lowest_plasmon_eV": 15.69, "interband_onset_eV": null, "reflectance_percent": {"450 nm": 42, "550 nm": 45, "633 nm": 50, "650 nm": 51}, "permittivity_at_633_nm": {"ε1": -0.21, "ε2": 15}, "interband_ε2": {"0.5 eV": 30, "0.75 eV": 30, "1 eV": 35, "1.25 eV": 27, "1.5 eV": 18, "2 eV": 14, "3 eV": 11, "5 eV": 12}, "plasmonic_quality_−ε1/ε2_at_633_nm": 0.01, "colour_CIELAB": {"L*": 74, "a*": 2, "b*": 5, "C*": 5}, "sunlight_absorbed_by_an_opaque_piece_percent": 47, "daylight_through_a_10_nm_film_percent": 33, "width_of_hyperbolic_range_eV": 0.0, "absorption_of_a_small_sphere_in_water_um2_per_um3": {"400 to 700 nm": 17, "700 to 1350 nm": 6.3}, "mean_interband_ε2_from_800_to_2500_nm": 28}, "ground_state": {"method": "r²SCAN", "program": "dft", "energy_above_hull_meV_per_atom": 56, "magnetic_order": "none"}, "notes_on_the_results": {"notes": ["The free electrons' plasma energy is 4.12 eV (3.3 along a, 4.8 along b and 4.1 along c). The plasmon is given for light polarised along b, where the crystal conducts best. That polarisation's ε₁ first rises through zero at 0.98 eV, but with an ε₂ of 39 that is too damped to count as a plasmon. The lowest zero that is sharp, or has little loss, is the plasmon at 15.69 eV.", "Up to 8 eV, the mean ε₂ of the transitions between bands has local peaks of 36 at 1.0 eV and 12 at 5.0 eV. For light polarised along b, the ε₂ of the transitions between bands is already over 1 at 0.3 eV, the lowest energy that is looked at, so no onset is given. A clear window, in which it stays under 1 just above the plasmon, is looked for only where the plasmon lies under 5 eV.", "At 633 nm, by axis, ε is 3.8 + 15i along a, −5.6 + 15i along b and 1.1 + 15i along c. Depending on the polarisation, it reflects 45% along a, 58% along b and 48% along c, a contrast of 13 points.", "The absorption of a small sphere of it in water has no strong, clear peak between 0.5 and 5 eV, but rises to 39 μm² per μm³ by 5 eV. The sphere's plasmon needs ε₁ near −3.5 and a small ε₂.", "From 1.40 eV to 2.91 eV, ε₁ is negative for one polarisation and positive for another, and that is the widest of several such stretches. But to count as hyperbolic it has to be larger in size than ε₂ in both, and no such range is 0.05 eV wide. Within that stretch it comes nearest at 1.92 eV, where ε is 3.8 + 14i along a, −6.1 + 16i along b and 1.2 + 16i along c.", "The remaining notes are on the crystal's structure and ground state.", "The crystal lies 56 meV per atom above another structure of this formula, one from Alexandria in space group P-62m."]}, "run_times": {"this_property": ["r²SCAN single point with independent-particle optics (6 atoms, 600 k-points, 89 bands, k·p interpolation between the k-points): 3.2 min on 4 vCPUs (Intel Xeon)."]}}